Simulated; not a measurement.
{"formula": "Al3CrO6", "space_group": "R3", "property": "effective masses", "method": {"name": "r²SCAN+U without spin–orbit coupling or phonons, as the bare bands' conductivity masses, averaged over each edge's carriers at 300 K", "program": "The DFT code and BoltzTraP2 26.3.1"}, "notes": ["A carrier's mass is the harmonic mean over directions.", "The distance to the next band is the least at one k-point, among the states within 0.1 eV of the edge.", "The masses are averaged over magnetic domains.", "The moments are held in their order, which a real crystal may have lost at 300 K. Another order, even of nearly the same energy, can halve or double a heavy mass.", "These masses can depend strongly on the U, and with the same U two codes differed by a quarter in one of our tests. Real carriers in such a crystal may hop as small polarons, which are left out.", "The remaining notes are on the crystal's structure and ground state.", "In our tests on oxides, the gap in r²SCAN with a U missed measured ones by 0.5 eV on average, and was about as often too wide as too narrow.", "r²SCAN+U can choose the wrong magnetic order, or give one to a crystal that really has none."], "caution": "Some of these results are doubtful; see the notes after them.", "values": {"electron_mass_mₑ": 26, "electron_masses_by_direction_mₑ": {"in the ab plane": 30, "along c": 20}, "electron_density_of_states_mass_mₑ": 19, "effective_density_of_conduction_states_at_300_K_per_cm3": 2.1e+21, "distance_to_the_next_conduction_band_of_its_spin_eV": 0.04, "hole_mass_mₑ": 10, "hole_masses_by_direction_mₑ": {"in the ab plane": 11, "along c": 9.7}, "hole_density_of_states_mass_mₑ": 9.8, "effective_density_of_valence_states_at_300_K_per_cm3": 7.7e+20, "distance_to_the_next_valence_band_of_its_spin_eV": 0.02}, "structure": {"cell": {"a": 4.823, "c": 13.136}, "sites": [["Al", "3a", 0, 0, 0], ["Al", "3a", 0, 0, 0.2021], ["Al", "3a", 0, 0, 0.4986], ["Cr", "3a", 0, 0, 0.7007], ["O", "9b", 0.0039, 0.6901, 0.5993], ["O", "9b", 0.0147, 0.3066, 0.1021]], "relaxed_in": "r²SCAN+U (U = 1 eV on Cr)", "starting_structure": "a calculated one from the Materials Project"}, "ground_state": {"method": "r²SCAN+U", "program": "dft", "energy_above_hull_meV_per_atom": 16, "magnetic_order": "antiferromagnetic"}, "notes_on_the_results": {"notes": ["The magnetic cell is twice as large as the crystal's primitive cell. That folds the bands, so the next band can be the same one, brought from another wavevector."], "on_the_method": {"known_error": "We have no test on magnets or on bands as narrow as its electrons' and holes', whose masses depend strongly on the functional and the U, and whose real carriers often hop as small polarons."}}, "run_times": {"this_property": ["r²SCAN+U single point with band energies, 5 runs (20 atoms, 224 k-points, spin-polarised): from 20 s (bands at 1 k-point) to 64 s (bands at 320 k-points) on 16 vCPUs (AMD EPYC), summing to 4.0 min.", "BoltzTraP2, band interpolation and Boltzmann transport (20 atoms, 10 bands, 410 irreducible k-points): 6 s on 4 vCPUs (AMD EPYC).", "Together these used 64 vCPU-minutes."]}}